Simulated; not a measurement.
{"formula": "C4H7ONICl", "space_group": "P-1", "property": "band gap under pressure", "method": {"name": "r²SCAN+rVV10, from cells of slightly less and more volume with the shape and atoms relaxed, at 0 K", "program": "dft", "known_error": "In our tests of r²SCAN on nine mostly stiff crystals without moments, the gap's dE/d ln V was on average 1.0 eV from the measured one and its dE/dP 7 meV per GPa, though a soft crystal's error per GPa can be many times that."}, "notes": ["Its molecules, chains or layers are only weakly bound to one another, so the modulus, and any slope per GPa, is rough.", "The slopes leave out spin–orbit coupling, which can change them.", "The remaining notes are on the crystal's structure and ground state.", "In a crystal of molecules, the gap in r²SCAN+rVV10 was typically 35 to 45% narrower than by G₀W₀ in our tests."], "caution": "Some of these results are doubtful; see the notes after them.", "structure": {"cell": {"a": 5.574, "b": 6.957, "c": 10.016, "alpha": 94.8, "beta": 105.97, "gamma": 107.57}, "sites": [["C", "2i", 0.0259, 0.31, 0.0358], ["C", "2i", 0.0601, 0.2942, 0.6616], ["C", "2i", 0.1023, 0.256, 0.8094], ["C", "2i", 0.1254, 0.5029, 0.1467], ["H", "2i", 0.1482, 0.7268, 0.3904], ["H", "2i", 0.1064, 0.4589, 0.2456], ["H", "2i", 0.1184, 0.1887, 0.6019], ["H", "2i", 0.1517, 0.2173, 0.0645], ["H", "2i", 0.1771, 0.7812, 0.9713], ["H", "2i", 0.1781, 0.4509, 0.6601], ["H", "2i", 0.3357, 0.5851, 0.1626], ["O", "2i", 0.2105, 0.129, 0.8557], ["N", "2i", 0.0238, 0.3609, 0.8971], ["I", "2i", 0.3921, 0.942, 0.7298], ["Cl", "2i", 0.4065, 0.2491, 0.3955]], "relaxed_in": "r²SCAN+rVV10", "starting_structure": "a measured one from the Crystallography Open Database"}, "values": {"gap_slope_with_pressure_meV_per_GPa": -24.0, "gap_slope_with_log_volume_eV": 0.27, "least_direct_gap_slope_with_log_volume_eV": 0.28, "hydrostatic_bulk_modulus_GPa": 11.1}, "ground_state": {"method": "r²SCAN+rVV10", "program": "dft", "energy_above_hull_meV_per_atom": 228, "band_gap_eV": 2.96, "band_gap_with_spin_orbit_eV": 2.89, "magnetic_order": "none"}, "notes_on_the_results": {"notes": ["With 2% less and more volume (steps of 0.02 in ln V), and the shape and atoms relaxed, the pressure changes by +0.24 and −0.20 GPa, which is a bulk modulus of 11.1 GPa. Each 1% of volume changes a by 0.44%, b by 0.16% and c by 0.28%, and the angles too.", "The r²SCAN+rVV10 gap changes by −5 meV when squeezed and by +6 meV when stretched, so dE/d ln V is 0.27 eV and dE/dP is −24.0 meV per GPa.", "The least direct gap changes by −5 meV when squeezed and by +6 meV when stretched, so its dE/d ln V is 0.28 eV and its dE/dP is −25.1 meV per GPa.", "A slope of under 1 eV in the volume is within the method's error, so even its sign is unsure."]}, "run_times": {"this_property": ["r²SCAN+rVV10 relaxation in a fixed cell, 11 runs (30 atoms, 126 k-points): from 20 s (4 steps) to 91 s (10 steps) on 16 vCPUs, summing to 8.8 min.", "r²SCAN+rVV10 single point with band energies, 3 runs (30 atoms): from 8 s (30 k-points, bands at 79 k-points) to 12 s (30 k-points, bands at 71 k-points) on 16 vCPUs, summing to 32 s.", "Together these used 2.5 vCPU-hours."]}}